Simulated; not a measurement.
{"formula": "InAs", "space_group": "F-43m", "property": "point defect", "of": {"defect": "Cd on In's site"}, "method": {"name": "DD-RSH-CAM supercell at one k-point, with the atoms relaxed from where r²SCAN+rVV10 left them after a search in PBEsol, and corrected for its size, with r²SCAN+rVV10's changes of energy in a larger supercell of 128 atoms", "program": "VASP 6.6.1, with our DFT code for the band gap and the permittivities, and pydefect 0.10.1 for the correction", "known_error": "Four deep acceptors' levels were 0.4 to 1.2 eV deeper than measured; those tests had no larger supercell and no relaxation in the hybrid. This method failed a later check on impurities in Ge, which was that check's only host with a gap under 1 eV. It missed 3 of 7 measured levels, and we allowed at most a fifth. With each missed one put at a band edge, it was off by 30% of the gap on average, and a guess of mid-gap by 38%. That leaves out 23 more, which it hadn't settled or hadn't been run for."}, "notes": ["Those differ slightly, which adds to the error of any difference between the runs, and can by itself fail a check.", "Only the nearest neighbours are listed, so longer bonds may be left out.", "A shallow level's depth isn't the hybrid's own, since the model takes its mass and permittivity from the study in r²SCAN."], "caution": "Some of these results are doubtful; see the notes after them.", "structure": {"cell": {"a": 6.082}, "sites": [["In", "4a", 0, 0, 0], ["As", "4c", 0.25, 0.25, 0.25]], "relaxed_in": "r²SCAN+rVV10", "starting_structure": "a measured one from the Crystallography Open Database"}, "values": {"host_band_gap_eV": 0.47, "stable_charges": [0, -1], "transition_levels": [{"charges": "0/-1", "above_valence_band_eV": 0.02, "below_conduction_band_eV": 0.45, "kind": "shallow acceptor"}]}, "measured": ["Measured on InAs (F-43m): defect level above the valence band 11 meV (for Cd, acceptor).", "Measured on InAs (F-43m): defect level above the valence band 20 meV (for Cd, acceptor).", "Measured on InAs (F-43m): defect level above the valence band 11 meV, or 0.011 eV (for Cd, acceptor)."], "ground_state": {"method": "r²SCAN+rVV10", "program": "our DFT code", "energy_above_hull_meV_per_atom": 0, "magnetic_order": "none"}, "notes_on_the_results": {"notes": ["Charges from +1 to −1 were calculated, in a supercell of 54 atoms whose images lie 12.9 Å apart. There, at one mean-value k-point, away from Γ, VASP relaxed eight defect structures with PBEsol, and then, with r²SCAN+rVV10, the best at each charge that the defect held. A relaxation stops, often at its first step in the second functional, once it is predicted to gain under 4 meV more in the first or 8 meV in the second, and that gain is counted. One that runs out of steps may have up to 50 meV left. The size correction (after Kumagai and Oba) uses a static permittivity of 14.9, from our DFT code's perturbation theory with r²SCAN. That functional gives this crystal a direct gap of only 0.15 eV, so the permittivity is a rough one, from a coarse k-mesh that avoids the points of high symmetry.", "VASP then relaxed the perfect cell and two of the defect's structures in DD-RSH-CAM, on the same lattice but without dispersion forces. The perfect cell's atoms hardly moved. The valence-band top is the perfect cell's highest level, moved by r²SCAN's step from its k-point to the true top, and the gap of 0.5 eV is DD-RSH-CAM's by our DFT code. DD-RSH-CAM's share of exact exchange falls from 100% at short range to 7% at long range, which is the inverse of the crystal's electronic permittivity, and is half way between at 0.4 Å.", "With r²SCAN+rVV10, VASP also relaxed the states that are stable or nearly so in a larger supercell, of 128 atoms whose images lie 17.2 Å apart, and corrected them likewise. That changed their energies by −0.01 eV at −1. DD-RSH-CAM wasn't run in that cell, and its energies at those charges are given the same changes.", "As the Fermi level rises through the gap, the defect's charge goes from 0 to −1. (0/−1) is shallow: no deeper state of its hole was found, and a hydrogen-like model with a calculated band mass of 0.37 free-electron masses binds it by roughly 0.023 eV. No positive state was found to be stable in the gap.", "Counting from the valence-band top, the study from r²SCAN+rVV10's energies, in HSE06's gap of 0.4 eV, has (0/−1) shallow, about 0.023 eV from the valence-band top by a hydrogen-like model.", "At a charge of −1, it has 4 As at 2.62 Å, where In had 4 As at 2.63 Å.", "In DD-RSH-CAM some of the charge is in a band at a charge of 0, so that state is left out.", "The defect's own relaxation in DD-RSH-CAM gained 0.00 eV at −1.", "These further numbers aren't settled. A state at a charge of 0 isn't counted, since some of the charge is in a band. If it is counted, then by DD-RSH-CAM's own states, at 0 and −1, (0/−1) lies 0.22 eV above the valence-band top. The energy of so spread a hole depends on the cell. At its one k-point, the perfect crystal's highest filled level lies 0.09 eV below the valence-band top, and the hole gains up to 0.12 eV by exchange with itself.", "The functionals r²SCAN+rVV10, HSE06 and DD-RSH-CAM agree that this defect can turn negative (an acceptor level), and that it is stable at a charge of 0 and −1. A level counts here however deep it is, and needn't dope the crystal. The one level that can be compared is (0/−1): r²SCAN+rVV10, HSE06 and DD-RSH-CAM make it shallow by the same hydrogen-like model, and differ by 1% of the gap. These results aren't independent: each hybrid starts from r²SCAN+rVV10's structures and spins and tries no other charge, and r²SCAN+rVV10 takes HSE06's band edges.", "Across a series of dopants on In's site in this crystal, r²SCAN+rVV10 and HSE06 only partly agree on the trend of the levels that both give as values. Among 14 dopants, 27 pairs of those levels have the same charges and lie at least 5% of the gap apart in some functional, and both put 20 of these pairs in the same order. That leaves out any level that one of them doesn't settle, on which they may agree less. On whether a dopant can turn positive, negative, both or neither anywhere in the gap, they agree for 20 of the 21 whose stable charges both give. DD-RSH-CAM has too few of those levels to be compared.", "The remaining notes are on the crystal's structure and ground state.", "In r²SCAN+rVV10, a gap as narrow as this crystal's is often half the real one, or less."]}, "run_times": {"this_property": ["Our DFT code, r²SCAN DFPT permittivity and Born charges with their ground state (2 atoms, 9×9×9 k-mesh, 14×14×14 k-mesh for the density and further k-points of its own for the field's response): 18 s on 4 vCPUs (Intel Xeon).", "Our DFT code, RPA@r²SCAN dielectric matrix at one q-point with its ground state (2 atoms, 2×2×2 k-mesh, 505 empty bands, 150 eV screening cutoff): 3 s on 4 vCPUs (Intel Xeon).", "Our DFT code, DD-RSH-CAM single point (2 atoms, 7×7×7 k-mesh): 9 s on 16 vCPUs (Intel Xeon).", "Our DFT code, DD-RSH-CAM's screened stand-in single point with band energies, 2 runs (2 atoms, 7×7×7 k-mesh): 13 s (bands at 1 k-point) and 17 s (bands at 2 k-points) on 16 vCPUs (Intel Xeon).", "Our DFT code, r²SCAN single point, 2 runs (2 atoms): 2 s (6×6×6 k-mesh) and 6 s (9×9×9 k-mesh) on 4 vCPUs (AMD EPYC 9R45).", "Our DFT code, r²SCAN single point with band energies, 4 runs (2 atoms, 7×7×7 k-mesh): from 3 s (bands at 2 k-points) to 5 s (bands at 4 k-points) on 4 vCPUs, summing to 16 s.", "Our DFT code, HSE06 single point with band energies, 2 runs (2 atoms, 7×7×7 k-mesh): 5 s (bands at 1 k-point) and 17 s (bands at 2 k-points) on 16 vCPUs (AMD EPYC).", "Our DFT code, r²SCAN DFPT permittivity and Born charges with their ground state (2 atoms, 5×5×5 k-mesh): 16 s on 4 vCPUs (Intel Xeon Platinum 8488C).", "Our DFT code, r²SCAN DFPT Γ-point phonons with their ground state (2 atoms, 5×5×5 k-mesh): 31 s on 4 vCPUs (Intel Xeon Platinum 8259CL).", "pydefect, finite-size charge corrections, 9 runs: 2 to 3 s each on 4 vCPUs (AMD EPYC), summing to 20 s.", "Its runs, timed or not, include those on the perfect crystal, and the semilocal search for the defect's structures."]}}